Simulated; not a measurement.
{"formula": "C16H18N2O", "space_group": "P-1", "property": "spin–orbit splittings at the band edges", "method": {"name": "r²SCAN with spin–orbit coupling", "program": "dft", "known_error": "In our tests on 11 semiconductors with no atom heavier than tellurium, r²SCAN's split-off energies were typically 5% under the measured ones (in Carrier and Wei, arXiv:cond-mat/0403409), while its gaps are usually too narrow, and its spin splittings have had only one test against measurement (Sakano et al., arXiv:1205.3005)."}, "notes": ["The bands, and so the gap, were made self-consistent with spin–orbit coupling, with no atom moved.", "The crystal has an inversion, which with time reversal keeps every level twofold, so no band's spins are split.", "Coordinates of k are in the reciprocal axes of the conventional cell.", "The remaining notes are on the crystal's structure and ground state.", "In a crystal of molecules, the gap in r²SCAN+rVV10 was typically 35 to 45% narrower than by G₀W₀ in our tests."], "structure": {"cell": {"a": 6.879, "b": 8.708, "c": 11.957, "alpha": 71.86, "beta": 80.18, "gamma": 79.15}, "sites": [["C", "2i", 0.0251, 0.2294, 0.432], ["C", "2i", 0.0353, 0.8973, 0.1624], ["C", "2i", 0.0274, 0.3745, 0.8163], ["C", "2i", 0.0881, 0.2049, 0.8507], ["C", "2i", 0.1614, 0.5644, 0.2196], ["C", "2i", 0.1784, 0.6751, 0.6033], ["C", "2i", 0.1957, 0.63, 0.7351], ["C", "2i", 0.2203, 0.8353, 0.2017], ["C", "2i", 0.2174, 0.3171, 0.0219], ["C", "2i", 0.2257, 0.5224, 0.5595], ["C", "2i", 0.2261, 0.4711, 0.9242], ["C", "2i", 0.2852, 0.6681, 0.2276], ["C", "2i", 0.2751, 0.1217, 0.9037], ["C", "2i", 0.291, 0.707, 0.7905], ["C", "2i", 0.3091, 0.6085, 0.9085], ["C", "2i", 0.3356, 0.7873, 0.5374], ["H", "2i", 0.015, 0.1803, 0.5285], ["H", "2i", 0.0181, 0.9728, 0.8607], ["H", "2i", 0.0685, 0.1271, 0.394], ["H", "2i", 0.0635, 0.2948, 0.0549], ["H", "2i", 0.1429, 0.306, 0.4044], ["H", "2i", 0.1123, 0.442, 0.5946], ["H", "2i", 0.2117, 0.4346, 0.2397], ["H", "2i", 0.2338, 0.5597, 0.463], ["H", "2i", 0.2864, 0.3243, 0.0952], ["H", "2i", 0.3166, 0.9167, 0.2081], ["H", "2i", 0.3044, 0.9028, 0.5595], ["H", "2i", 0.3336, 0.8151, 0.4419], ["H", "2i", 0.3474, 0.8217, 0.7504], ["H", "2i", 0.375, 0.6348, 0.9749], ["H", "2i", 0.3693, 0.4524, 0.584], ["H", "2i", 0.4334, 0.6173, 0.2529], ["H", "2i", 0.4518, 0.1155, 0.026], ["H", "2i", 0.4851, 0.7288, 0.5585], ["O", "2i", 0.3686, -0.0025, 0.8785], ["N", "2i", 0.1531, 0.4842, 0.8198], ["N", "2i", 0.3305, 0.1794, 0.983]], "relaxed_in": "r²SCAN+rVV10", "starting_structure": "a measured one from the Crystallography Open Database"}, "values": {"r²SCAN_gap_without_the_coupling_eV": 2.97, "r²SCAN_gap_with_the_coupling_eV": 2.97, "valence_top_at": "zone-boundary point k = (0, 0.5, 0.5)", "conduction_bottom_at": "zone-boundary point k = (0, 0.5, 0.5)", "valence_spin_splitting_meV": 0, "valence_spin_splitting_coefficient_α_eV_Å": 0, "conduction_spin_splitting_meV": 0, "conduction_spin_splitting_coefficient_α_eV_Å": 0}, "ground_state": {"method": "r²SCAN+rVV10", "program": "dft", "energy_above_hull_meV_per_atom": 150, "magnetic_order": "none"}, "notes_on_the_results": {"notes": ["Without the coupling, neither edge is a threefold level that lies clear of the other bands, so no split-off energy is given.", "The remaining notes are on the crystal's structure and ground state.", "Its volume ends 7% smaller than in the measured structure from which it began. The calculation leaves out thermal and zero-point expansion."]}, "run_times": {"this_property": ["r²SCAN single point, 2 runs (74 atoms): 13 s (18 k-points) and 15 s (72 k-points) on 16 vCPUs.", "r²SCAN single point with band energies, 3 runs (74 atoms, 18 k-points): from 20 s (bands at 15 k-points) to 32 s (bands at 24 k-points) on 16 vCPUs, summing to 80 s.", "r²SCAN+SOC single point with band energies (74 atoms, 18 k-points, with a search for the band edges over many further k-points): 47 s on 16 vCPUs (Intel Xeon).", "Together these used 41 vCPU-minutes."]}}